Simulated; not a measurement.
{"formula": "Ag3Ti3S8", "space_group": "R-3m", "property": "orbital make-up of the electronic states", "method": {"name": "r²SCAN, with Löwdin's projections of the states", "program": "our DFT code", "known_error": "In our tests on 61 crystals, our DFT code and VASP agreed within 0.05 eV on a centre and 1 point on a share nine times in ten, but another choice of orbitals often changes a share by 10 to 60% of itself, and typically moves a centre by 0.1 eV, or by 0.3 for an early metal's d and 0.7 for a metal's p."}, "notes": ["Our DFT code projects the states on free atoms' orbitals, made orthogonal by Löwdin's method, and our own script averages over energy, so counts and shares are approximate.", "A shell's centre is the mean energy of the middle 80% of its filled states, over all its element's atoms, and its marks are the means around their 10% and 90% points. Its count includes its share of the bonds, so a formally empty shell has one too.", "Energies are from the Fermi level, and states are counted down to −12 eV, or −17 for Ti 3d and S 3p. A shell may have gaps between its marks, so its centre is a mean and needn't be a level. Weight in a distant band can pull a mark far out, and the centre too.", "Densities of states are of both spins, and are converged to about 5%, except beside narrow peaks and in dips. Those at the Fermi level are averaged over about 0.1 eV, so beside a steep edge they take in its tail.", "The rest of the states lies in shells that aren't named, such as most elements' outer s, or in no orbital, as between the atoms. Most metals' empty p shells aren't projected on, so their neighbours' counts and shares take in part of that weight."], "values": {"filled_shells": {"Ag 4d": {"electrons_per_atom": 9.7, "centre_eV": -3.91, "lower_mark_eV": -5.2, "upper_mark_eV": -1.9}, "Ti 3d": {"electrons_per_atom": 2.6, "centre_eV": -3.23, "lower_mark_eV": null, "upper_mark_eV": -1.0}, "S 3p": {"electrons_per_atom": 4.7, "centre_eV": -3.3, "lower_mark_eV": -5.3, "upper_mark_eV": -1.1}}, "states_at_the_fermi_level_per_eV_per_atom": 0.34, "mean_states_per_eV_per_atom_in_ranges_from_the_fermi_level": {"−1.5 to 0 eV": 0.41, "−0.3 to 0 eV": 0.37, "0 to 0.3 eV": 0.22, "0 to 1.5 eV": 0.73}, "shares_at_the_fermi_level_percent": {"S 3p": 63, "Ag 4d": 18, "Ti 3d": 16, "the rest": 3}, "states_at_the_fermi_level_per_eV_per_atom_of_its_element": {"Ag 4d": 0.28, "Ti 3d": 0.25, "S 3p": 0.37}}, "structure": {"cell": {"a": 7.186, "c": 18.863}, "sites": [["Ag", "3a", 0, 0, 0], ["Ag", "6c", 0, 0, 0.371], ["Ti", "9d", 0.5, 0, 0.5], ["S", "6c", 0, 0, 0.2394], ["S", "18h", 0.1544, 0.8456, 0.0948]], "relaxed_in": "r²SCAN", "starting_structure": "a calculated one from the Alexandria database"}, "ground_state": {"method": "r²SCAN", "program": "our DFT code", "energy_above_hull_meV_per_atom": 35, "magnetic_order": "none"}, "notes_on_the_results": {"notes": ["Part of Ti 3d lies far down, among the s bands, which pull its lower mark down to −8.0 eV, so that isn't given as a value.", "Within 1.5 eV of the Fermi level the density of states, per eV and atom and averaged over about 0.1 eV, is highest (2.07) at +1.40 eV. Within 1.5 eV of the Fermi level it is lowest (0.16) at +0.30 eV."]}, "run_times": {"this_property": ["Our DFT code, r²SCAN single point with density of states (14 atoms, 6×6×6 k-mesh, 11×11×11 k-mesh for the density of states): 21 s on 16 vCPUs (AMD EPYC)."]}}